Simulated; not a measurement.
{"formula": "C6H20N3O8P", "space_group": "P2_1", "property": "spin–orbit splittings at the band edges", "method": {"name": "r²SCAN with spin–orbit coupling", "program": "dft", "known_error": "In our tests on 11 semiconductors with no atom heavier than tellurium, r²SCAN's split-off energies were typically 5% under the measured ones (in Carrier and Wei, arXiv:cond-mat/0403409), while its gaps are usually too narrow, and its spin splittings have had only one test against measurement (Sakano et al., arXiv:1205.3005)."}, "notes": ["The bands, and so the gap, were made self-consistent with spin–orbit coupling, with no atom moved.", "Coordinates of k are in the reciprocal axes of the conventional cell.", "The remaining notes are on the crystal's structure and ground state.", "In a crystal of molecules, the gap in r²SCAN+rVV10 was typically 35 to 45% narrower than by G₀W₀ in our tests."], "structure": {"cell": {"a": 9.177, "b": 7.524, "c": 9.277, "beta": 104.66}, "sites": [["C", "2a", 0.0142, 0, 0.4259], ["C", "2a", 0.0485, 0.0084, 0.291], ["C", "2a", 0.041, 0.4769, 0.864], ["C", "2a", 0.2098, 0.4689, 0.8778], ["C", "2a", 0.2522, 0.0777, 0.4671], ["C", "2a", 0.2774, 0.6424, 0.8429], ["H", "2a", 0.0041, 0.3516, 0.9037], ["H", "2a", 0.0175, 0.5821, 0.9365], ["H", "2a", 0.0537, 0.56, 0.2215], ["H", "2a", 0.0903, 0.4717, 0.5457], ["H", "2a", 0.1498, 0.0465, 0.6497], ["H", "2a", 0.2129, 0.5609, 0.3387], ["H", "2a", 0.2178, 0.69, 0.7322], ["H", "2a", 0.2348, 0.3659, 0.8045], ["H", "2a", 0.2554, 0.0681, 0.2384], ["H", "2a", 0.2399, 0.4864, 0.1103], ["H", "2a", 0.2815, 0.2823, 0.0514], ["H", "2a", 0.3654, 0.1171, 0.5222], ["H", "2a", 0.3962, 0.6227, 0.8452], ["H", "2a", 0.401, 0.4503, 0.0594], ["H", "2a", 0.3881, 0.4421, 0.6034], ["H", "2a", 0.402, 0.6389, 0.557], ["H", "2a", 0.4321, 0.8641, 0.1968], ["H", "2a", 0.4416, 0.3969, 0.4062], ["H", "2a", 0.4644, 0.195, 0.7875], ["H", "2a", 0.4704, 0.8728, 0.7171], ["P", "2a", 0.2815, 0.9757, 0.923], ["O", "2a", 0.1381, 0.0394, 0.8138], ["O", "2a", 0.1613, 0.5857, 0.2356], ["O", "2a", 0.2656, 0.7669, 0.9553], ["O", "2a", 0.3089, 0.0566, 0.0773], ["O", "2a", 0.3494, 0.5266, 0.5213], ["O", "2a", 0.4156, 0.9961, 0.8543], ["O", "2a", 0.4879, 0.2999, 0.7341], ["O", "2a", 0.4838, 0.3073, 0.3517], ["N", "2a", 0.1426, 0.0437, 0.5331], ["N", "2a", 0.1975, 0.0575, 0.3208], ["N", "2a", 0.2866, 0.4187, 0.0334]], "relaxed_in": "r²SCAN+rVV10", "starting_structure": "a measured one from the Crystallography Open Database"}, "values": {"r²SCAN_gap_without_the_coupling_eV": 5.15, "r²SCAN_gap_with_the_coupling_eV": 5.15, "valence_top_at": "Γ", "conduction_bottom_at": "zone-boundary point k = (0.5, 0, −0.5)", "valence_spin_splitting_meV": 0, "valence_spin_splitting_coefficient_α_eV_Å": "under 0.05", "conduction_spin_splitting_meV": 0, "conduction_spin_splitting_coefficient_α_eV_Å": "under 0.05"}, "ground_state": {"method": "r²SCAN+rVV10", "program": "dft", "energy_above_hull_meV_per_atom": 103, "magnetic_order": "none"}, "notes_on_the_results": {"notes": ["Without the coupling, neither edge is a threefold level that lies clear of the other bands, so no split-off energy is given.", "Spins at the valence edge: the band's two branches lie within 1 meV of each other. Near Γ they have no splitting that is linear in k, or one with a coefficient under 0.05 eV Å.", "Spins at the conduction edge: the band's two branches lie within 1 meV of each other. Near the zone-boundary point k = (0.5, 0, −0.5) they have no splitting that is linear in k, or one with a coefficient under 0.05 eV Å."]}, "run_times": {"this_property": ["r²SCAN single point, 2 runs (76 atoms): 14 s (18 k-points) and 41 s (64 k-points) on 16 vCPUs (Intel Xeon).", "r²SCAN single point with band energies, 2 runs (76 atoms, 18 k-points): 21 s (bands at 38 k-points) and 32 s (bands at 68 k-points) on 16 vCPUs (AMD EPYC).", "r²SCAN+SOC single point with band energies (76 atoms, 18 k-points, with a search for the band edges over many further k-points): 5.6 min on 16 vCPUs (Intel Xeon).", "Together these used 2.0 vCPU-hours."]}}